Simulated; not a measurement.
{"formula": "K2PuTa2O7", "space_group": "I4/mmm", "property": "relaxed structure and formation energy", "method": {"name": "r²SCAN", "program": "dft", "known_error": "On compounds of Pa to Cm in our tests, with or without rVV10, it missed over 50 measured formation enthalpies by 0.07 to 0.08 eV per atom and 147 volumes by 2.2% on average."}, "notes": ["A learned potential took the relaxation's first steps, and DFT finished it. No distortion of lower symmetry was looked for, except any that an order of spins or orbitals brings, so the crystal may be unstable against one.", "The values with spin–orbit coupling rest on a further run, with no atom moved and the spins started along c. All the others leave it out. With Pa to Cm we haven't tested the coupling's effect on the formation energy against measurement, and it can differ much between functionals and between programs.", "The hull is built from a list of measured and predicted phases of these elements, in the same method. Most of those were relaxed by a learned potential and then loosely by DFT, which in a few left the potential's cell as it was.", "In our tests the cohesive energies of 22 transition metals missed by 0.4 eV per atom on average, and a compound carries its elements' errors in proportion.", "In our tests the cohesive energies of Th to Cm missed by up to 1 eV per atom.", "The density takes Pu's mass number as 244.", "The states at the Fermi level are averaged over about 0.1 eV.", "A label such as O1 counts that element's sites, in the structure's order.", "The formation energy is relative to bcc K, distorted δ-Pu (not its usual form, antiferromagnetic in r²SCAN, unlike the real metal), bcc Ta and O₂ molecules.", "Our list of phases has no other structure of this formula, so none was compared.", "A partly filled 5f shell has several states in r²SCAN, and a calculation can end in one that is up to 0.1 eV per atom above the lowest, with another gap and another ranking of the magnetic orders.", "The moments on plutonium are the spins alone, without the orbital moment, which opposes the spin and is usually as large or larger. The real moments on plutonium, and their order, may be quite different, or they may vanish. With five 5f electrons plutonium's real moment is about 1 μB at most, and with six it is zero, so a larger spin here doesn't mean a larger real moment.", "Plutonium has no stable isotope, so this crystal is radioactive.", "r²SCAN puts the filled 5f levels of plutonium too high and the empty ones too low, which can close a gap.", "Without a U, r²SCAN can turn an insulating oxide or halide with moments into a metal.", "r²SCAN can give a metal moments that are too large, or that the real one lacks, and can choose the wrong order."], "caution": "Some of these results are doubtful; see the notes after them.", "values": {"formation_energy_eV_per_atom": -2.924, "energy_above_hull_meV_per_atom": 32, "cohesive_energy_eV_per_atom": 6.32, "band_gap_eV": 0.0, "states_at_fermi_level_per_eV_per_atom": 0.3, "unenhanced_sommerfeld_coefficient_mJ_per_K2_per_mol_of_atoms": 0.7, "density_g_per_cm3": 7.67, "volume_Å3_per_atom": 14.36, "magnetic_order": "antiferromagnetic", "kind_of_order_is_decided_in_this_method": true, "net_moment_μB_per_formula_unit": 0.0, "formation_energy_with_spin_orbit_eV_per_atom": -2.879, "band_gap_with_spin_orbit_eV": 0.0, "states_at_fermi_level_with_spin_orbit_per_eV_per_atom": 0.33, "dimensions_of_bonding": 3, "is_polar": false, "nearest_neighbours_Å": {"Ta–O": 1.85, "Pu–O": 2.7, "K–O": 2.72}, "neighbours": {"K": "9 O (1 at 2.72, 4 at 2.83 and 4 at 3.09 Å)", "Pu": "12 O (8 at 2.70 and 4 at 2.82 Å) [PuO₁₂ cuboctahedron]", "Ta": "6 O (1 at 1.85, 4 at 2.01 and 1 at 2.09 Å) [TaO₆ octahedron, uneven bonds, angles 82 to 98°]", "O1": "2 Ta at 2.09 Å (180° apart) and 4 Pu at 2.82 Å", "O2": "1 Ta at 1.85 Å and 5 K (1 at 2.72 and 4 at 2.83 Å)", "O3": "2 Ta at 2.01 Å (165° apart), 2 Pu at 2.70 Å and 2 K at 3.09 Å"}, "shortest_distances_of_other_pairs_Å": {"Pu–Ta": 3.51, "K–Ta": 3.51, "K–K": 3.76, "Pu–Pu": 3.99, "Ta–Ta": 3.99}, "lowest_mixture_of_other_formulas": [{"formula": "KTaO3", "space_group": "Pm-3m", "share_of_atoms": 0.5, "formation_energy_eV_per_atom": -2.928, "structure_is_from": "the Materials Project"}, {"formula": "Pu3TaO7", "space_group": "Cmcm", "share_of_atoms": 0.306, "formation_energy_eV_per_atom": -3.452, "structure_is_from": "Alexandria"}, {"formula": "K3TaO4", "space_group": "P-1", "share_of_atoms": 0.178, "formation_energy_eV_per_atom": -2.459, "structure_is_by_analogy": true}, {"formula": "Ta", "space_group": "P-42_1m", "share_of_atoms": 0.017, "formation_energy_eV_per_atom": -0.01, "lies_below_the_elements_reference": true, "structure_is_from": "the Materials Project"}], "energy_above_that_mixture_meV_per_atom": 32}, "structure": {"cell": {"a": 3.989, "c": 21.667}, "sites": [["K", "4e", 0, 0, 0.1928], ["Pu", "2a", 0, 0, 0], ["Ta", "4e", 0, 0, 0.4037], ["O", "2b", 0, 0, 0.5], ["O", "4e", 0, 0, 0.3181], ["O", "8g", 0, 0.5, 0.0841]], "relaxed_in": "r²SCAN", "before_relaxation": {"source": "a calculated one from the Alexandria database", "space_group": "I4/mmm", "cell": {"a": 4.019, "c": 21.963}, "sites": [["K", "4e", 0, 0, 0.1932], ["Pu", "2a", 0, 0, 0], ["Ta", "4e", 0, 0, 0.4046], ["O", "2b", 0, 0, 0.5], ["O", "4e", 0, 0, 0.3191], ["O", "8g", 0, 0.5, 0.0836]]}}, "notes_on_the_results": {"notes": ["Through its 12 O, Pu shares faces with 4 Pu and 8 Ta, and corners with 4 Pu. Through its 6 O, Ta shares faces with 4 Pu, and corners with 5 Ta (Ta–O–Ta 165 to 180°). That count leaves out K.", "The starting structure's symmetry leaves electrons in a partly filled degenerate level, so strains that split it were tried too, and led to this state.", "Spin–orbit coupling, which the search of orders leaves out, splits an f shell's levels by itself, so the real crystal may gain nothing by distorting."]}, "run_times": {"relaxation_and_ground_state": ["The learned potential PET-OMat, first guess at the structure, which DFT may not use (12 atoms): 7 s on 4 vCPUs (AMD EPYC).", "r²SCAN single point, 13 runs (spin-polarised): from 30 s (12 atoms, 144 k-points, light settings) to 2.5 min (24 atoms, 72 k-points, light settings) on 4 vCPUs, summing to 14 min.", "r²SCAN single point, 12 runs (spin-polarised): from 10 s (24 atoms, 100 k-points, light settings) to 7.5 min (48 atoms, 144 k-points, light settings) on 16 vCPUs, summing to 18 min.", "r²SCAN relaxation, 8 runs (spin-polarised): from 64 s (12 atoms, 256 k-points, 7 steps) to 11 min (24 atoms, 280 k-points, 5 steps) on 16 vCPUs (Intel Xeon), summing to 34 min.", "r²SCAN single point with band energies (24 atoms, 280 k-points, bands at 184 k-points, spin-polarised): 4.2 min on 16 vCPUs (Intel Xeon).", "r²SCAN single point with density of states (24 atoms, 60 k-points, 480-point k-mesh for the density of states, spin-polarised): 79 s on 16 vCPUs (Intel Xeon).", "r²SCAN+SOC single point with density of states (24 atoms, 60 k-points, 480-point k-mesh for the density of states): 28 min on 16 vCPUs (Intel Xeon).", "Together these used 24 vCPU-hours."]}}